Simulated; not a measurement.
{"formula": "BaF4", "space_group": "R-3m", "property": "band gap", "method": {"name": "HSE06, without phonons or spin–orbit coupling, but for the values that name the coupling", "program": "dft", "known_error": "In our tests on 150 semiconductors to which it gave 1 to 4 eV, HSE06 missed the measured gap by 0.3 eV on average, and was up to about 1 eV too narrow in ionic ones."}, "notes": ["HSE06's band edges were sought on its k-mesh, at points where the ground state's bands lie at or near their edges, and where its own levels pointed to a narrower gap. So a place that symmetry doesn't fix is usually taken from those bands, and is only rough.", "Coordinates of k are in the reciprocal axes of the conventional cell."], "caution": "The crystal's structure or ground state is in some doubt; see the notes after the results.", "values": {"band_gap_eV": 3.13, "gap_type": "direct", "valence_top_at": "near k = (0, 0.09, 0.56)", "conduction_bottom_at": "near k = (0, 0.09, 0.56)", "least_direct_gap_eV": 3.13, "band_gap_with_spin_orbit_eV": 3.12}, "structure": {"cell": {"a": 4.695, "c": 11.038}, "sites": [["Ba", "3a", 0, 0, 0], ["F", "6c", 0, 0, 0.2424], ["F", "6c", 0, 0, 0.4274]], "relaxed_in": "r²SCAN", "starting_structure": "a calculated one from the Alexandria database"}, "ground_state": {"method": "r²SCAN", "program": "dft", "energy_above_hull_meV_per_atom": 12, "band_gap_eV": 2.11, "magnetic_order": "none"}, "notes_on_the_results": {"notes": ["The valence bands are as high at a point near k = (0.2, 0, 0.55), to within 0.01 eV.", "The gap with spin–orbit coupling is HSE06's, less the 0.01 eV that the coupling takes from the gap in r²SCAN on this structure.", "The remaining notes are on the crystal's structure and ground state.", "The crystal's relaxation moved far from the starting structure."]}, "run_times": {"this_property": ["HSE06 single point with band energies (5 atoms, 5×5×5 k-mesh, bands at 10 k-points): 10 s on 16 vCPUs (AMD EPYC).", "r²SCAN+SOC single point with band energies (5 atoms, 5×5×5 k-mesh, with a search for the band edges over many further k-points): 5 s on 16 vCPUs (AMD EPYC).", "Together these used 4.0 vCPU-minutes.", "Of these, the runs added for a study of the band edges with spin–orbit coupling (methods run: r²SCAN+SOC) used 80 vCPU-seconds.", "A calculation may also rest on runs that weren't added for it."]}}